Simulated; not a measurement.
{"formula": "Sr3Ca2Mg4", "space_group": "P-3m1", "property": "plasma frequency and Fermi velocity", "method": {"name": "r²SCAN", "program": "The DFT code and BoltzTraP2 26.3.1", "known_error": "In our tests on 28 metals, its plasma frequencies missed the measured ones by 13% in the median and were mostly too high, most of all in the magnets Fe and FeSn, at 1.7 and 2.6 times the measured."}, "notes": ["BoltzTraP2 interpolated the bands from 4264 irreducible k-points. The sums over the Fermi surface are at 300 K, without spin–orbit coupling. The plasma frequency is Drude's, unscreened. All electrons are taken to have one mean free path λ, which isn't calculated. Correlations that make electrons heavier are left out.", "These are the figures of the magnetic order that is given, and can change much with that order."], "caution": "The crystal's structure or ground state is in some doubt; see the notes after the results.", "values": {"plasma_frequency_eV": 3.13, "rms_fermi_velocity_1e5_m_per_s": 3.88, "resistivity_times_mean_free_path_1e-16_ohm_m2": 21.3, "lowest_plasma_frequency_eV": 3.0, "highest_plasma_frequency_eV": 3.38, "resistivity_times_mean_free_path_along_best_axis_1e-16_ohm_m2": 19.3, "resistivity_times_mean_free_path_along_worst_axis_1e-16_ohm_m2": 22.4}, "structure": {"cell": {"a": 5.895, "c": 10.871}, "sites": [["Sr", "1a", 0, 0, 0], ["Sr", "2d", "1/3", "2/3", 0.4188], ["Ca", "2d", "1/3", "2/3", 0.7908], ["Mg", "2c", 0, 0, 0.3426], ["Mg", "2d", "1/3", "2/3", 0.1015]], "relaxed_in": "r²SCAN", "starting_structure": "a calculated one from the Alexandria database"}, "ground_state": {"method": "r²SCAN", "program": "dft", "energy_above_hull_meV_per_atom": 72, "magnetic_order": "ferromagnetic", "kind_of_order_is_decided_in_this_method": false}, "notes_on_the_results": {"notes": ["The plasma frequency is 3.00 eV in the ab plane and 3.38 along c, with a root mean square of 3.13.", "The resistivity times λ is 22.4 × 10⁻¹⁶ Ω m² in the ab plane and 19.3 along c, with a harmonic mean of 21.3.", "The mean plasma frequency is 2.30 eV for the majority spin and 2.12 eV for the minority spin, which add in squares. In these sums the two spins have 0.50 and 0.41 states per eV and atom, with root-mean-square velocities of 3.84 and 3.93 × 10⁵ m/s. With one relaxation time, the current's spin polarisation is 8%, in favour of the majority spin.", "The remaining notes are on the crystal's structure and ground state.", "The magnetic order is undecided, since no order with opposed spins was tried. DFT often gives a metal weak moments that the real one lacks, so this one's may not be real."]}, "run_times": {"this_property": ["r²SCAN single point with band energies, 15 runs (9 atoms, 375 k-points, spin-polarised): from 16 s (bands at 38 k-points) to 3.1 min (bands at 1,066 k-points) on 16 vCPUs, summing to 13 min.", "BoltzTraP2, band interpolation and Boltzmann transport, 5 runs (9 atoms, 16 bands): from 6 s (38 irreducible k-points) to 14 s (1,476 irreducible k-points) on 4 vCPUs (AMD EPYC), summing to 42 s.", "BoltzTraP2, band interpolation and Boltzmann transport (9 atoms, 16 bands, 4,264 irreducible k-points): 96 s on 32 vCPUs (AMD EPYC).", "Together these used 4.5 vCPU-hours."]}}